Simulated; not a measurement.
{"formula": "Mg2TaNb3N6", "space_group": "C2/m", "property": "optical response and colour of a metal", "method": {"name": "r²SCAN", "program": "dft", "known_error": "In our tests on 21 metals, its reflectance near 633 nm missed the measured one by 4 percentage points in the median, but by 19 to 28 in copper, TiN and AuAl₂, and in an earlier test by 38 in VN."}, "notes": ["The spectrum is that of independent particles, without local fields or spin–orbit coupling. The free electrons' damping isn't calculated, but taken as 0.1 eV. The transitions between bands are smeared by 0.1 eV, and their lifetimes, which would smooth peaks and dips, are left out.", "A reflectance is a flat surface's at normal incidence, and the colour is that of its mirror reflection in daylight. They and ε are means over polarisations. The film is free-standing and has that mean ε, and the sunlight is AM1.5G. The sphere is far smaller than the wavelength, and a value for a range is a mean over photon energy.", "The lowest plasmon is taken as the first energy at which ε₁ rises through zero with an ε₂ under 2, or under 5 if that zero is sharp. The strongest peak of energy loss can lie far higher. Over 8 eV ε₁ often grazes zero, so the plasmon can be many eV wide, and another zero could have counted. Its energy hasn't been tested against measurement."], "values": {"unscreened_plasma_energy_of_free_electrons_eV": 1.84, "least_unscreened_plasma_energy_over_polarisations_eV": 1.38, "polarisation_of_plasmon_and_onset": "in the direction in which the crystal conducts best", "lowest_plasmon_eV": 15.59, "interband_onset_eV": null, "reflectance_percent": {"450 nm": 53, "550 nm": 55, "633 nm": 57, "650 nm": 57}, "permittivity_at_633_nm": {"ε1": -1.0, "ε2": 18}, "interband_ε2": {"0.5 eV": 52, "0.75 eV": 50, "1 eV": 43, "1.25 eV": 34, "1.5 eV": 23, "2 eV": 17, "3 eV": 5.7, "5 eV": 4.5}, "plasmonic_quality_−ε1/ε2_at_633_nm": 0.06, "colour_CIELAB": {"L*": 79, "a*": -1, "b*": 3, "C*": 3}, "sunlight_absorbed_by_an_opaque_piece_percent": 44, "daylight_through_a_10_nm_film_percent": 28, "width_of_hyperbolic_range_eV": 0.0, "absorption_of_a_small_sphere_in_water_um2_per_um3": {"400 to 700 nm": 25, "700 to 1350 nm": 3.9}, "mean_interband_ε2_from_800_to_2500_nm": 42}, "structure": {"cell": {"a": 5.286, "b": 9.179, "c": 5.423, "beta": 108.66}, "sites": [["Mg", "4g", 0, 0.3349, 0], ["Ta", "2a", 0, 0, 0], ["Nb", "2d", 0, 0.5, 0.5], ["Nb", "4h", 0, 0.1839, 0.5], ["N", "4i", 0.2461, 0, 0.744], ["N", "8j", 0.2451, 0.1642, 0.2323]], "relaxed_in": "r²SCAN", "starting_structure": "a calculated one from the Alexandria database"}, "ground_state": {"method": "r²SCAN", "program": "dft", "energy_above_hull_meV_per_atom": 106, "magnetic_order": "none"}, "notes_on_the_results": {"notes": ["The free electrons' plasma energy is 1.84 eV (2.5 along a, 1.4 perpendicular to the ab plane and 1.4 along b). The plasmon is given for light polarised in the direction in which the crystal conducts best. That polarisation's ε₁ first rises through zero at 0.25 eV, but with an ε₂ of 46 that is too damped to count as a plasmon. The lowest zero that is sharp, or has little loss, is the plasmon at 15.59 eV.", "Up to 8 eV, the mean ε₂ of the transitions between bands has local peaks of 61 at 0.6 eV and 10 at 6.7 eV. For light polarised in the direction in which the crystal conducts best, the ε₂ of the transitions between bands is already over 1 at 0.3 eV, the lowest energy that is looked at, so no onset is given. A clear window, in which it stays under 1 just above the plasmon, is looked for only where the plasmon lies under 5 eV.", "At 633 nm, by axis, ε is −7.6 + 26i along b, −7.4 + 11i along a and 12 + 16i perpendicular to the ab plane. Depending on the polarisation, the reflectance runs from 45 to 64%, a contrast of 18 points by the unrounded values.", "Between 0.5 and 5 eV, a small sphere of it in water absorbs with its most prominent peak at 3.06 eV, where its cross-section for each volume is 54 μm² per μm³ and ε is −2.6 + 4.5i for the polarisation that absorbs most. The sphere's plasmon needs ε₁ near −3.5 and a small ε₂.", "From 0.76 eV to 2.62 eV, ε₁ is negative for one polarisation and positive for another, and that is the widest of several such stretches. But to count as hyperbolic it has to be larger in size than ε₂ in both, and no such range is 0.05 eV wide. Within that stretch it comes nearest at 1.60 eV, where ε is −17 + 18i at 3° from a and 14 + 13i nearly perpendicular to the ab plane."]}, "run_times": {"this_property": ["r²SCAN single point with independent-particle optics (12 atoms, 8×8×8 k-mesh, 115 bands, k·p interpolation between the k-points): 46 s on 16 vCPUs (AMD EPYC)."]}}